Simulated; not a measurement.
{"subject": "Segregation of Ru to the coincidence interface of Rh(111) with N-terminated wurtzite AlN(000-1)", "series": ["Guests at the coincidence interface of Rh(111) with N-terminated wurtzite AlN(000-1), in which the guest changes", "Ru at the interfaces of Rh (fcc), in which the other material or the faces that meet changes"], "method": "Plane-wave PAW r²SCAN, at a cutoff of 510 eV, with no spin–orbit coupling, zero-point energy or entropy. The periodic cell has 156 sites and one guest for every 0.75 nm² of the interface, 9.3 Å from its images. Its size is fixed, and its second interface, whose atoms are held, is 15.3 Å away across the Rh. The learned potential PET-MAD proposed forms at the interface from 19 starts. r²SCAN relaxed 4 of those forms, mostly the likeliest to be lowest. The perfect crystal, in a cell of 108 sites, was searched likewise. The starts had the guest both on sites and in holes, and an atom that it replaces goes to the perfect crystal. A guest beside a vacancy wasn't tried, and a large one may lie lower there. Nor was it tried on the sites of the AlN or inside that, where it may lie lower. Relaxations ran to 0.015 eV/Å, looser than the program's default, on 6 k-points with a Gaussian smearing of 0.25 eV. Each energy is a single point on 30 k-points, at a smearing of 0.15 eV, with a search for lower electronic states, extrapolated to no smearing. In those the program solves a few k-points and interpolates to the rest, which isn't its default, and the search's trials take a coarser mesh. The other cells' meshes are about as dense. The other methods are such single points on r²SCAN's lowest structures, scaled to their own volume of Rh: PBEsol (480 eV, lengths × 0.9943) and RPBE (480 eV, lengths × 1.0142). Neighbours are an element's atoms up to 1.25 times as far as its nearest. A segregation energy is a form's energy less that of the guest's lowest form in the perfect crystal, so a negative one means that the interface binds it. Whether the guest would dissolve or precipitate isn't tested.", "known_errors": "In our tests on 6 cases at interfaces, twice the area moved the lowest segregation energy by 0.04 eV on average (8% of the mean size, and at most 0.11 eV), and the change in the work of separation by 0.07 eV on average (8% of the mean size, and at most 0.18 eV). Harder searches on other potentials found a form over 0.05 eV lower, in the bulk or at the interface, in none of 20 random cases, and on the faces in 4 of 20. None of those tests had a compound wire or SiO2. ", "lab_check": "Too few measurements could be compared to pass or fail our segregation energies at interfaces. Against the only one, a loosely measured enthalpy at Al's interface with Al₂O₃, r²SCAN bound the guest too weakly, by 57% of the measured size.", "clean_interface": {"method": "r²SCAN", "surface_cells_of_wire_and_partner": [4, 3], "angle_between_their_shortest_lattice_vectors_deg": 30.0, "wire_strain_percent": 0, "partner_principal_strains_percent": [-0.1, -0.1], "wire_thickness_A": 15.3, "partner_thickness_A": 10.3, "wire_atoms_in_a_full_layer": 12, "wire_atoms_added_at_the_interface": 0, "wires_outer_layers": [{"atoms": 12, "spacing_from_the_partners_first_layer_A": 2.05}], "pairs_across_the_interface": {"Rh-Al": {"shortest_A": 2.76, "within_3.16_A": {"pairs_per_nm2": 12.0, "mean_A": 2.76}}, "Rh-N": {"shortest_A": 2.16, "within_2.56_A": {"pairs_per_nm2": 12.0, "mean_A": 2.16}}}, "work_of_separation_J_m2": 3.17, "work_of_parting_one_layer_within_the_wire_J_m2": 4.23, "found_by": "learned potentials' searches over translations and the number of the wire's atoms, with the lowest forms relaxed in r²SCAN. The orientation and termination were chosen, and the interface was kept sharp."}, "in_the_perfect_crystal": [{"form": "in place of Rh", "r²SCAN": {"site_without_the_guest": {"neighbours": "12 Rh at a mean 2.69 Å", "Voronoi_volume_A3": 13.7}, "guest_to_neighbours_A": {"Rh": [2.67, 2.67, 2.67, 2.67, 2.67, 2.67, 2.67, 2.67, 2.67, 2.67, 2.67, 2.67]}, "guest_Voronoi_volume_A3": 13.5, "largest_move_of_the_host_A": 0.01, "guest_Bader_charge_e": 0.25, "guest_Hirshfeld_moment_muB": 0.0}, "PBEsol": {"guest_Hirshfeld_moment_muB": 0.0}, "RPBE": {"guest_Hirshfeld_moment_muB": 0.0}}], "at_the_interface": [{"form": "in place of Rh, 3.2 Å from the plane", "such_places_per_nm2": 11.99, "r²SCAN": {"site_without_the_guest": {"neighbours": "12 Rh at a mean 2.68 Å", "Voronoi_volume_A3": 13.6}, "guest_to_neighbours_A": {"Rh": [2.6, 2.62, 2.64, 2.66, 2.67, 2.67, 2.68, 2.68, 2.68, 2.7, 2.7, 2.72]}, "guest_Voronoi_volume_A3": 13.4, "largest_move_of_the_host_A": 0.03, "guest_Bader_charge_e": 0.27, "guest_Hirshfeld_moment_muB": 0.0, "segregation_energy_eV": -0.08}, "PBEsol": {"guest_Hirshfeld_moment_muB": 0.0}, "RPBE": {"guest_Hirshfeld_moment_muB": 0.0}}, {"form": "in place of Rh, 3.2 Å from the plane", "such_places_per_nm2": 4.0, "r²SCAN": {"site_without_the_guest": {"neighbours": "12 Rh at a mean 2.69 Å", "Voronoi_volume_A3": 13.7}, "guest_to_neighbours_A": {"Rh": [2.64, 2.64, 2.64, 2.66, 2.66, 2.66, 2.7, 2.7, 2.7, 2.71, 2.71, 2.71]}, "guest_Voronoi_volume_A3": 13.5, "largest_move_of_the_host_A": 0.02, "guest_Bader_charge_e": 0.26, "guest_Hirshfeld_moment_muB": 0.0, "segregation_energy_eV": -0.04}}, {"form": "in place of Rh, 1.0 Å from the plane (the tightest site)", "such_places_per_nm2": 11.99, "r²SCAN": {"site_without_the_guest": {"neighbours": "1 N at a mean 2.16 Å, 9 Rh at a mean 2.69 Å and 3 Al at a mean 3.21 Å", "Voronoi_volume_A3": 13.4}, "guest_to_neighbours_A": {"N": [2.17], "Rh": [2.55, 2.57, 2.61, 2.67, 2.68, 2.68, 2.68, 2.69, 2.82], "Al": [2.84, 3.45, 3.46]}, "guest_Voronoi_volume_A3": 13.1, "largest_move_of_the_host_A": 0.04, "guest_Bader_charge_e": 0.37, "guest_Hirshfeld_moment_muB": 0.0, "segregation_energy_eV": 0.17}}, {"form": "in place of Rh, 1.1 Å from the plane (the roomiest site)", "such_places_per_nm2": 4.0, "r²SCAN": {"site_without_the_guest": {"neighbours": "9 Rh at a mean 2.66 Å, 3 N at a mean 2.79 Å and 3 Al at a mean 3.21 Å", "Voronoi_volume_A3": 13.8}, "guest_to_neighbours_A": {"Rh": [2.56, 2.56, 2.56, 2.56, 2.56, 2.57, 2.8, 2.8, 2.8], "N": [2.81, 2.81, 2.82], "Al": [3.24, 3.24, 3.24]}, "guest_Voronoi_volume_A3": 13.6, "largest_move_of_the_host_A": 0.03, "guest_Bader_charge_e": 0.35, "guest_Hirshfeld_moment_muB": 0.0, "segregation_energy_eV": 0.19}}], "lowest_form": {"segregation_energy_eV": {"r²SCAN": -0.08, "PBEsol": -0.09, "RPBE": -0.08}, "agreement": "The methods agree on the sign. In r²SCAN, PBEsol and RPBE the interface binds the guest. They span 0.01 eV, or 11% of the largest."}, "cohesion": {"method": "The cell is parted between its two materials by 13 Å of vacuum, with a dipole correction, and relaxed. The change in the work of separation is the guest's energy on the faces less that in its lowest form at the interface (Rice and Wang's measure), so a positive one strengthens it and a negative one embrittles it. This is ideal brittle parting, with no plasticity, and it matters only as far as the guest gathers there. r²SCAN relaxed 3 of the potential's forms on the faces. The two materials stay joined at the cell's second interface.", "lab_check": "This sort missed its lab check, of the sign of a guest's effect on adhesion. With the guest in the lowest form that counted on either face, r²SCAN (in some cases r²SCAN+rVV10) had the right sign in 12 of 13 cases where it lowers a measured adhesion, and in 6 of 11 where it raises one (3 of 11 before we found values on oxides' faces unsound, and stopped counting them). With the guest kept on the wire's face those were 9 of 13 and 9 of 11. Most of the measurements are loose, and a bare face can be far more reactive than a real one.", "doubts": ["Some of these results are doubtful; see the notes after them."], "with_the_guest_on_the_face_of_the_wire": {"form": "in place of Rh, 2.1 Å beneath the outermost plane of the face of Rh", "r²SCAN": {"site_without_the_guest": {"neighbours": "12 Rh at a mean 2.68 Å", "Voronoi_volume_A3": 13.5}, "guest_to_neighbours_A": {"Rh": [2.62, 2.62, 2.62, 2.67, 2.67, 2.67, 2.67, 2.67, 2.67, 2.68, 2.68, 2.68]}, "guest_Voronoi_volume_A3": 13.3, "largest_move_of_the_host_A": 0.02, "guest_Bader_charge_e": 0.3, "guest_Hirshfeld_moment_muB": 0.06, "change_in_work_function_eV": -0.02, "segregation_energy_eV": -0.1}, "PBEsol": {"guest_Hirshfeld_moment_muB": 0.0}, "RPBE": {"guest_Hirshfeld_moment_muB": 0.0}, "change_in_work_of_separation_eV_per_guest": {"r²SCAN": -0.01, "PBEsol": -0.01, "RPBE": -0.02}, "at_this_coverage": {"r²SCAN": {"J_m2": 0.0, "percent_of_the_clean_work": -0.1}}, "agreement": "In r²SCAN, PBEsol and RPBE the value is within 0.05 eV of zero."}, "with_the_guest_on_the_face_of_the_other_material": {"form": "added, 1.1 Å beyond the outermost plane of the face of AlN", "r²SCAN": {"guest_to_neighbours_A": {"N": [1.87, 2.01, 2.01]}, "largest_move_of_the_host_A": 0.3, "guest_Bader_charge_e": 1.08, "guest_Hirshfeld_moment_muB": 1.23, "change_in_work_function_eV": -0.58, "segregation_energy_eV": 0.48}, "PBEsol": {"guest_Hirshfeld_moment_muB": 1.17}, "RPBE": {"guest_Hirshfeld_moment_muB": 1.15}, "change_in_work_of_separation_eV_per_guest": {"r²SCAN": 0.56, "PBEsol": 0.05, "RPBE": 0.31}, "at_this_coverage": {"r²SCAN": {"J_m2": 0.12, "percent_of_the_clean_work": 3.8}}, "agreement": "In r²SCAN and RPBE it raises the work of this parting, which isn't the easiest. In PBEsol the value is within 0.05 eV of zero. They span 0.51 eV, or 91% of the largest."}, "notes_on_the_results": {"doubts": ["In r²SCAN, PBEsol and RPBE, on the faces, the cell without the guest is magnetic, and the guest can change its moments."]}}, "structure": {"about": "The lowest form at the interface, relaxed in r²SCAN, in Å, from the guest outwards. The interface is normal to z.", "cell": [[8.062, 4.655, 0.0], [-8.062, 4.655, 0.0], [0.0, 0.0, 25.619]], "atoms": "Ru 0.00 0.00 0.00; Rh -1.33 -0.80 2.08; Rh 1.24 -0.80 2.17; Rh -1.32 2.29 0.00; Rh 2.66 -0.05 -0.01; Rh -1.32 0.75 -2.19; Rh 1.37 2.29 -0.01; Rh -1.30 -2.34 -0.02; Rh 1.35 0.75 -2.19; Rh -2.68 -0.05 -0.02; Rh 0.01 -1.57 -2.19; Rh 1.35 -2.34 0.00; Rh 0.06 1.64 2.17; Rh -2.62 1.43 2.19; Rh 0.01 3.09 -2.21; Rh 2.76 1.43 2.19; Rh -2.68 -1.57 -2.21; Rh 2.70 -1.57 -2.21; Rh 0.07 -3.23 2.19; N 0.48 -0.79 4.19; Rh -2.62 -3.02 2.18; Rh 1.35 3.85 2.08; Rh -3.99 2.30 -0.02; Rh -0.01 4.61 -0.01; Rh 4.04 -0.80 2.08; Rh -2.68 3.08 -2.21; Rh 2.76 -3.03 2.18; Rh -4.02 0.76 -2.19; Rh 2.70 3.08 -2.21; Rh 4.04 2.31 0.00; Rh 0.01 1.53 -4.39; Rh -1.33 -0.79 -4.39; Rh 1.35 -0.79 -4.39; Rh 4.05 0.76 -2.21; Rh -4.14 -0.80 2.18; N 0.45 2.30 4.21; Al -0.44 0.76 4.74; N -2.24 0.78 4.21; N 3.14 0.78 4.21; Al -0.44 -2.33 4.74; Al 2.25 -0.79 4.74; N -2.24 -2.36 4.20; Rh 5.37 0.01 -0.01; Rh -5.38 0.01 -0.01; Rh -2.68 1.54 -4.41; Rh 2.70 1.54 -4.40; Rh 0.01 -3.12 -4.40; Al -3.12 -0.79 4.75; N 0.45 -3.87 4.21; Al 2.24 2.32 4.75; N 3.13 -2.35 4.20; Rh -1.33 3.86 -4.40; Rh 1.35 3.86 -4.40; Rh -4.02 -0.79 -4.40; Rh 4.04 -0.79 -4.40; Al -0.43 3.87 4.74; Al -3.13 2.32 4.74; N -4.90 -0.79 4.20; Rh 0.01 -0.01 -6.59; N -0.44 0.76 6.65; Al 4.93 0.76 4.74; Rh 6.61 -0.80 2.18; N -0.44 -2.33 6.65; N 2.25 -0.79 6.65; Rh -6.70 0.76 -2.21; Rh -5.37 1.53 -4.40; Rh 6.73 0.76 -2.19; Rh -2.68 -0.02 -6.60; Rh -1.33 2.31 -6.60; Rh 5.39 1.54 -4.40; Rh 1.36 2.31 -6.60; Rh -1.33 -2.34 -6.60; Rh 2.70 -0.02 -6.60; Rh 1.35 -2.34 -6.60; N 5.85 -0.79 4.20; Al 0.46 -0.79 7.24; N -3.12 -0.79 6.65; N 2.25 2.32 6.65; Al -5.82 0.76 4.74; Al 0.46 2.31 7.24; Al -2.23 0.77 7.24; N -0.43 3.87 6.65; N -3.13 2.32 6.65; Al 3.14 0.77 7.24; Al -2.23 -2.34 7.24; Rh 0.01 4.63 -6.60; Rh -4.02 2.31 -6.60; Rh 4.04 2.31 -6.60; Al 0.46 -3.89 7.24; Al 3.14 -2.34 7.24; N 4.93 0.76 6.65; Rh -5.37 -0.01 -6.60; Rh 5.38 -0.01 -6.60; Al -4.91 -0.79 7.24; N -5.82 0.76 6.65; Rh 1.35 0.76 -8.77; Rh 0.02 -1.55 -8.78; Rh -1.35 0.76 -8.78; N 0.46 -0.79 9.14; Rh 0.02 3.07 -8.78; Rh -2.66 -1.58 -8.78; Rh 2.71 -1.58 -8.78; Al 5.84 -0.79 7.24; N -2.23 0.76 9.14; N 0.46 2.31 9.14; Rh -4.02 0.76 -8.77; Rh 4.02 0.76 -8.79; Rh -2.67 3.11 -8.79; N -2.23 -2.34 9.14; N 3.15 0.76 9.14; Al -0.44 0.76 9.73; N 0.46 -3.89 9.14; N 3.15 -2.34 9.14; Al 2.25 -0.79 9.73; Al -0.44 -2.34 9.73; Al -3.13 -0.79 9.73; Al 2.25 2.31 9.73; Rh -5.36 -1.55 -8.79; N -4.92 -0.79 9.14; Al -3.12 2.31 9.73; Al -0.44 3.87 9.73; N 5.83 -0.79 9.14; Al 4.94 0.76 9.73; Rh 0.01 1.53 -10.96; Rh 1.36 -0.79 -10.96; Rh 6.73 0.76 -8.77; Rh -6.73 0.76 -8.79; Rh -1.33 -0.79 -11.01; Al -5.81 0.76 9.73; Rh -2.68 1.54 -10.96; Rh 2.70 1.54 -10.96; Rh 0.01 -3.12 -10.96; N -0.43 0.77 11.63; Rh -1.33 3.87 -10.96; Rh -4.02 -0.79 -10.96; Rh 1.36 3.87 -11.01; Rh 4.04 -0.79 -11.01; N 2.24 -0.79 11.63; N -0.43 -2.35 11.63; N 2.25 2.31 11.63; N -3.13 -0.79 11.63; N -3.12 2.31 11.63; N -0.44 3.87 11.63; Al 0.44 -0.79 12.26; Rh -5.36 1.53 -10.96; Rh 5.39 1.53 -10.96; Al -2.22 0.74 12.26; Al 0.47 2.33 12.26; N 4.94 0.77 11.63; Al -2.22 -2.32 12.26; Al 3.16 0.74 12.26; Al 3.16 -2.32 12.26; Al 0.47 -3.91 12.26; N -5.81 0.77 11.63; Al -4.94 -0.79 12.26; Al 5.81 -0.79 12.26"}, "run_times": ["relaxations with the learned potential PET-MAD, which propose the guest's sites, 3 runs (108 to 156 atoms): 190 to 330 s each on 16 vCPUs (AMD EPYC).", "r²SCAN relaxation, 10 runs (108 to 156 atoms): 127 to 1,261 s each on 8 vCPUs (AMD EPYC, Intel Xeon).", "r²SCAN single point, with a search for lower electronic states, in the DFT code, 2 runs (108 to 156 atoms): 35 to 165 s each on one H200.", "r²SCAN single point, with a search for lower electronic states, in the DFT code, 6 runs (108 to 156 atoms): 445 to 2,454 s each on 16 vCPUs (AMD EPYC, Intel Xeon, Intel Xeon 6975P-C, Intel Xeon Platinum 8488C).", "PBEsol stresses of the perfect crystal, for its lattice, in the DFT code (1 atoms): 6 s on 16 vCPUs (AMD EPYC).", "PBEsol single point, with a search for lower electronic states, in the DFT code (108 atoms): 248 s on 16 vCPUs (AMD EPYC).", "PBEsol single point, with a search for lower electronic states, in the DFT code, 4 runs (108 to 157 atoms): 25 to 99 s each on one H100.", "RPBE stresses of the perfect crystal, for its lattice, in the DFT code (1 atoms): 5 s on 16 vCPUs (AMD EPYC).", "RPBE single point, with a search for lower electronic states, in the DFT code (108 atoms): 256 s on 16 vCPUs (AMD EPYC).", "RPBE single point, with a search for lower electronic states, in the DFT code, 3 runs (108 to 156 atoms): 24 to 33 s each on one H200.", "PBEsol single point, with a search for lower electronic states, in the DFT code, 2 runs (156 atoms): 25 to 29 s each on one H200.", "RPBE single point, with a search for lower electronic states, in the DFT code, 3 runs (156 to 157 atoms): 30 to 113 s each on one H100.", "r²SCAN relaxation (156 atoms): 34 s on one H200.", "r²SCAN relaxation, in which at least one calculation stopped for want of memory, 2 runs: 1,216 to 5,274 s each on 16 vCPUs (Intel Xeon 6975P-C).", "r²SCAN relaxation, 5 runs (156 to 157 atoms): 43 to 129 s each on one H100.", "r²SCAN single point, with a search for lower electronic states, in the DFT code, 3 runs (156 to 157 atoms): 74 to 179 s each on one H100."]}